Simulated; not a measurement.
{"material": "perovskite SrTiO₃ with 1 Zr for Ti in 4 formula units, as a (001) film clamped to the lattice of LaNiO₃", "wanted": "its permittivity, soft modes and gap, as a capacitor's dielectric", "series": ["perovskite SrTiO₃ with 1 Zr for Ti in 4 formula units, as a (001) film clamped to the lattice of an electrode: the electrode changes", "perovskite SrTiO₃ with 1 M for Ti in 4 formula units, as a (001) film clamped to the lattice of LaNiO₃: M changes"], "method": "Plane-wave PAW DFT in VASP 6.6.1 (a patched build, r10 and r13), at 0 K and without spin, in a neutral periodic cell, Sr₄Ti₃ZrO₁₂. It has a cutoff of 600 eV, mostly the GW potentials, a correction for Pulay stress, and 16 k-points, moved a quarter of a step off Γ. The learned potential PET-MAD searched for distortions from 33 shaken starts, and PBEsol relaxed its lowest minimum. Each functional relaxed the atoms and the lattice itself, and went on downhill wherever a vibration at Γ was unstable, alone or with a strain, whose stiffness was taken from the learned potential. So only distortions with this cell's period were tried. The film is a bulk cell with no surfaces, which can stretch and shear out of its plane. Its strain is counted from the stress-free cell's lattice in the same functional, made cubic at its own volume, and is positive in tension. The electrode gives only its lattice, which is relaxed in that functional without spin. The misfit is between the two crystals' lattices, each averaged to its ideal phase's symmetry. Force constants are by central differences: along all 57 directions in PBEsol, and along the soft and polar ones (12 in r²SCAN+rVV10 and 14 in the LDA) in the others, with PBEsol's between the rest. Optical permittivities and Born charges are by perturbation theory, which VASP doesn't have for meta-GGAs. So each permittivity that is labelled r²SCAN+rVV10 has that functional's structure and forces, but PBEsol's optical part and Born charges on that structure. For fields of 1 MV/cm, the atoms are relaxed at fixed strain under the field's forces on their zero-field Born charges, with the symmetry that the field leaves. Gaps are on a finer mesh through Γ. A hybrid's is for the r²SCAN+rVV10 structure, as PBEsol's gap there plus the hybrid's change from it on a coarse mesh. The dielectric-dependent hybrid is PBE0 with its share of exact exchange set to 1 over PBEsol's mean optical permittivity there. In the LDA the force constants and the relaxations in a field have a real-space grid twice as fine as the structure's, since the force on Zr is sensitive to it.", "definitions": "Permittivities are relative and at fixed strain, for one domain with classical ions at 0 K, and have no part from moving walls, hopping defects or carriers. a, b and c are the conventional axes of the ideal perovskite structure, as this cell deforms them. Where it shears them, values along a, b and c are along the three perpendicular directions that lie nearest to them. A mean is a third of the trace. A numerical range is for every force constant being 0.1 eV/Å² stiffer or softer, and a permittivity is given as over a value where a direction that carries a dipole is too flat to resolve. The permittivity between two fields is the change in electric displacement over the change in field, each applied to the relaxed cell. An axis's soft mode is the lowest transverse vibration that gives at least a tenth of the ions' permittivity along it, or else the one that gives most. Where several give about a tenth, a slight change in the forces can change which that is. Even with no strain, a film's plane can split equal vibrations, and so their share. A negative frequency is an imaginary one. A polar distortion is one that allows a polarisation which the ions on their ideal sites wouldn't, and may be only a dopant's off-centring. Shifts are from the nearest ideal sites, less the anions' mean shift. Their polarisation has no part from the electrons, and includes that of the atoms that move around a dopant or vacancy, which isn't ferroelectricity. Space groups hold within 0.012 Å, and coordinations are Hoppe's effective ones. A cell's framework is the bonds of the cations on Ti's sites, up to 1.3 times each one's mean length. The cell counts as its phase while it keeps most of the ideal framework's bonds, gains few others, and keeps roughly its shape, so it may be tilted, distorted, or rebuilt around a dopant.", "known_errors": ["Against measurements, where the first method is judged by marks that were set beforehand. In these checks alone, a cell with any polar distortion counts as having a 1/ε of 0, since none of the measured crystals is ferroelectric.", "1/ε of titanates and KTaO₃ at room temperature, in r²SCAN+rVV10, PBEsol and the LDA: 5 values are off by a mean 46%, 61% and 32%, or with signs −43%, −61% and −12% (mark 20%). That misses. Scored again afterwards, with each polar cell's own permittivity: 5 values are off by a mean 36%, 42% and 32%, or with signs −33%, −41% and −12%.", "1/ε of rutile, titanates and BaZrO₃ under 50 K, in r²SCAN+rVV10, PBEsol and the LDA: 6 values are off by a mean 32%, 49% and 31%, or with signs −27%, −49% and −2.7% (mark 20%). That misses.", "1/ε between undoped oxides or their axes, in r²SCAN+rVV10, PBEsol and the LDA: 20 changes are off by 23%, 24% and 26% of their mean size (mark 50%); the sign is right in 20, 20 and 20 of 20 (mark 80%). That passes. Scored again afterwards, with each polar cell's own permittivity: 20 changes are off by 24%, 26% and 26% of their mean size; the sign is right in 20, 19 and 20 of 20.", "1/ε with doping or alloying, in rutile, perovskites and MgO, where Al in rutile has only a sign, in r²SCAN+rVV10, PBEsol and the LDA: 7 changes are off by 132%, 122% and 136% of their mean size (mark 50%); the sign is right in 8, 5 and 7 of 10 (mark 80%). That misses. Scored again afterwards, with each polar cell's own permittivity: 7 changes are off by 62%, 72% and 63% of their mean size; the sign is right in 8, 6 and 7 of 10.", "Whether a crystal, alloy or strained film is ferroelectric when cold, in r²SCAN+rVV10, PBEsol and the LDA: it's right in 17, 15 and 17 of 19 (mark 80%). That passes.", "Anatase's soft mode under strain, with no measurement on strained rutile, in r²SCAN+rVV10, PBEsol and the LDA: 3 changes are off by 113%, 121% and 62% of their mean size (mark 50%); the sign is right in 3, 3 and 3 of 3 (mark 100%). That misses.", "SrTiO₃'s permittivity between ±1 MV/cm at room temperature, from a fit that is probably extrapolated, and which of two directions in rutile a field lowers more, in r²SCAN+rVV10, PBEsol and the LDA: 1 value is off by 39%, 54% and 17%, or with signs 39%, 54% and 17% (mark 30%); the sign is right in 1, 1 and 1 of 1 (mark 100%). That misses.", "Undoped oxides' soft modes at room temperature, in r²SCAN+rVV10, PBEsol and the LDA: 11 values are off by a mean 17%, 27% and 15%, or with signs −14%, −27% and −9% (mark 15%). That misses.", "Lattice constants from rutile to RuO₂, IrO₂ and SnO₂, in r²SCAN+rVV10, PBEsol and the LDA: 6 changes are off by 10%, 17% and 16% of their mean size (mark 20%); the sign is right in 6, 6 and 6 of 6 (mark 100%). That passes.", "Undoped oxides' lattice constants at room temperature, in r²SCAN+rVV10, PBEsol and the LDA: 12 values are off by a mean 0.2%, 0.3% and 1.2%, or with signs −0.2%, −0.3% and −1.2% (mark 0.5%). That passes.", "Undoped oxides' optical permittivity, which for the first method is PBEsol's on its structure, in r²SCAN+rVV10, PBEsol and the LDA: 7 values are off by a mean 15%, 16% and 15%, or with signs 15%, 16% and 15% (mark 10%). That misses.", "Undoped oxides' gaps, mostly optical ones, in HSE06, the dielectric-dependent hybrid, r²SCAN+rVV10, PBEsol and the LDA: 18 values are off by a mean 8%, 6%, 29%, 42% and 40%, or with signs −2.6%, 3.0%, −29%, −42% and −40% (mark 10%); 11 changes are off by 38%, 20%, 38%, 48% and 43% of their mean size (mark 50%); the sign is right in 10, 11, 10, 9 and 10 of 11 (mark 80%). That passes.", "Undoped SrTiO₃ is slightly ferroelectric here in r²SCAN+rVV10 and PBEsol, but not in the LDA, so a change that undoes this can raise its permittivity. The real crystal isn't polar even when cold, because of its ions' quantum motion, which is left out here.", "A ferroelectric cell's permittivity is that of one frozen domain. So a dopant or strain that makes it more polar can lower it here, and yet raise it at room temperature, by bringing the Curie point nearer. No such permittivity has a check against measurements.", "A finer k-mesh moved a soft mode's force constant by up to 0.1 eV/Å² in rutile, anatase and SrTiO₃, which is about 3% of a permittivity of 100, and 30% of one of 1,000. Equivalent axes can differ by as much. Four cases were repeated whole on finer meshes, which moved their gaps by under 1%.", "In the first 63 repeats in Quantum ESPRESSO, with other potentials, PBEsol's 1/ε differed by a median 3%. Soft crystals differed more: KTaO₃'s permittivity was about 330 here and 2,500 there, and BaO's 109 and 75.", "A doped cell is one arrangement, and not an average over them. So the arrangement, and the cell's shape, can decide the sign of a change, and of a trend with the share.", "The learned potential slightly favours polar forms. Of the first 135 cells that were searched again from another seed, two ended lower, by 1 and 4 meV per formula unit. "], "doubts": ["Some of these results are doubtful; see the notes after them."], "static_permittivity_normal_to_the_film": {"r²SCAN+rVV10": 41.4, "PBEsol": 44.4, "LDA": 40.2}, "static_permittivity_along_a_b_c": {"r²SCAN+rVV10": [53.3, 53.3, 41.4], "PBEsol": [58.9, 58.9, 44.4], "LDA": [48.9, 48.9, 40.2]}, "mean_static_permittivity": {"r²SCAN+rVV10": 49.3, "PBEsol": 54.1, "LDA": 46.0}, "optical_permittivity_along_a_b_c": {"PBEsol on the r²SCAN+rVV10 structure": [5.74, 5.74, 5.27], "PBEsol": [5.73, 5.73, 5.27], "LDA": [5.78, 5.78, 5.34]}, "normal to the film": {"static_permittivity's_numerical_range": {"r²SCAN+rVV10": [40.4, 42.3], "PBEsol": [43.3, 45.7], "LDA": [39.4, 41.1]}, "permittivity_between_fields_of_±1_MV_per_cm": {"r²SCAN+rVV10": 41.6, "PBEsol": 44.5, "LDA": 40.3}, "polarisation_gained_in_each_field_uC_per_cm2": {"r²SCAN+rVV10": [3.4, 3.79], "PBEsol": [3.6, 4.1], "LDA": [3.3, 3.67]}, "energy_stored_in_each_field_J_per_cm3": {"r²SCAN+rVV10": [1.65, 1.91], "PBEsol": [1.75, 2.07], "LDA": [1.61, 1.86]}}, "soft_mode_along_a_b_c_per_cm": {"r²SCAN+rVV10": [153, 153, 130], "PBEsol": [145, 145, 134], "LDA": [211, 211, 144]}, "its_share_of_the_ions'_permittivity": {"r²SCAN+rVV10": [0.11, 0.11, 0.1], "PBEsol": [0.15, 0.15, 0.37], "LDA": [0.45, 0.45, 0.24]}, "the_cell's_lowest_and_highest_optical_vibration_per_cm": {"PBEsol": [100, 850]}, "gap_eV": {"r²SCAN+rVV10": 2.68, "PBEsol": 2.29, "LDA": 2.24, "HSE06": 3.84, "dielectric-dependent hybrid": 3.92}, "dielectric-dependent_hybrid's_share_of_exact_exchange": 0.179, "space_group": {"r²SCAN+rVV10": "P4, with a polar distortion", "PBEsol": "P4, with a polar distortion", "LDA": "P4, with a polar distortion"}, "a_b_c_A": {"r²SCAN+rVV10": [3.806, 3.806, 4.114], "PBEsol": [3.796, 3.796, 4.112], "LDA": [3.759, 3.759, 4.071]}, "angles_deg": {"r²SCAN+rVV10": [90.0, 90.0, 90.0], "PBEsol": [90.0, 90.0, 90.0], "LDA": [90.0, 90.0, 90.0]}, "volume_per_formula_unit_A3": {"r²SCAN+rVV10": 59.58, "PBEsol": 59.25, "LDA": 57.52}, "mean_polar_shift_of_Ti_along_a_b_c_A": {"r²SCAN+rVV10": [0.0, 0.0, 0.136], "PBEsol": [0.0, 0.0, 0.143], "LDA": [0.0, 0.0, 0.127]}, "polarisation_of_the_ions'_shifts_by_formal_charges_uC_per_cm2": {"r²SCAN+rVV10": 15.9, "PBEsol": 16.8, "LDA": 15.0}, "mean_angle_at_the_anions_that_join_octahedra_deg": {"r²SCAN+rVV10": 165.4, "PBEsol": 164.5, "LDA": 164.0}, "as_a_film": {"normal_along_a_b_c": [0.0, 0.0, 1.0], "electrode's_a_A": {"r²SCAN+rVV10": [3.806], "PBEsol": [3.796], "LDA": [3.759]}, "strain_of_a_that_sets_the_plane_percent": {"r²SCAN+rVV10": [-3.72], "PBEsol": [-3.84], "LDA": [-3.82]}, "mean_stress_in_the_plane_GPa": {"r²SCAN+rVV10": -10.5, "PBEsol": -10.0, "LDA": -11.0}, "energy_over_the_stress-free_cell_meV_per_formula_unit": {"r²SCAN+rVV10": 121.5, "PBEsol": 117.9, "LDA": 125.3}}, "what_explains_them_in_r²SCAN+rVV10": {"by_element": {"Sr": {"mean_bond_A": 2.674, "shortest_bond_A": 2.515, "coordination": 10.0, "largest_shift_A": 0.14, "mean_PBEsol_born_charge_along_a_b_c_e": [2.46, 2.46, 2.69]}, "Zr": {"mean_bond_A": 2.054, "shortest_bond_A": 2.03, "coordination": 5.9, "largest_shift_A": 0.05, "mean_PBEsol_born_charge_along_a_b_c_e": [6.52, 6.52, 6.01]}, "Ti": {"mean_bond_A": 1.918, "shortest_bond_A": 1.838, "coordination": 5.5, "largest_shift_A": 0.2, "mean_PBEsol_born_charge_along_a_b_c_e": [6.97, 6.97, 5.4]}, "O": {"largest_shift_A": 0.48, "mean_PBEsol_born_charge_along_a_b_c_e": [-3.11, -3.11, -2.75]}}, "framework's_bonds": {"ideal": 24, "lost": 0, "new": 0}, "valence_edge": {"over_the_mean_potential_at_the_oxygen_cores_eV": 121.97, "elements'_shares": {"O": 0.96}}, "conduction_edge": {"over_the_mean_potential_at_the_oxygen_cores_eV": 124.65, "elements'_shares": {"Ti": 0.96}}}, "changes": {"from": "perovskite SrTiO₃ with 1 Zr for Ti in 4 formula units, as a (001) film at 0% biaxial strain", "1000 over the static permittivity normal to the film": {"r²SCAN+rVV10": 3.9, "PBEsol": 2.8, "LDA": 7.9, "methods_agree_on_the_sign": "yes"}, "1000 over the mean static permittivity": {"r²SCAN+rVV10": 7.4, "PBEsol": 4.5, "LDA": 11.2, "methods_agree_on_the_sign": "yes"}, "the permittivity between fields of ±1 MV/cm normal to the film": {"r²SCAN+rVV10": -9.8, "PBEsol": -7.6, "LDA": -29.6, "methods_agree_on_the_sign": "yes"}, "the gap, in eV": {"r²SCAN+rVV10": -0.03, "PBEsol": -0.1, "LDA": 0.0, "HSE06": 0.0, "dielectric-dependent hybrid": -0.03, "methods_agree_on_the_sign": "too close to tell"}}, "r²SCAN+rVV10_structure": {"cell_A": [[3.806, 3.806, 0.0], [3.806, -3.806, 0.0], [0.0, 0.0, -8.228]], "fractional_positions": {"Sr": "0.0000 0.0000 0.4876; 0.0000 0.0000 0.0054; 0.5000 0.5000 0.4876; 0.5000 0.5000 0.0054", "Zr": "0.0000 0.5000 0.7479", "Ti": "0.0000 0.5000 0.2479; 0.5000 0.0000 0.7307; 0.5000 0.0000 0.2350", "O": "0.0000 0.5000 0.4945; 0.0000 0.5000 0.0104; 0.3212 0.3024 0.7543; 0.5000 0.0000 0.5042; 0.2199 0.2197 0.2537; 0.5000 0.0000 0.0116; 0.1976 0.8212 0.7543; 0.2803 0.7199 0.2537; 0.8024 0.1788 0.7543; 0.6788 0.6976 0.7543; 0.7197 0.2801 0.2537; 0.7801 0.7803 0.2537"}}, "notes_on_the_results": {"doubts": ["The dopants have one of several orientations to the film, the same at every strain. In the stress-free cell, PBEsol's permittivity is 52.5 normal to this plane, and 52.5 to 111 over the planes that are equivalent without dopants or distortions.", "In r²SCAN+rVV10, PBEsol and the LDA the cell is polar, so its permittivity may be a frozen ferroelectric's, and far from that at room temperature."]}, "run_times": ["a search with the learned potential PET-MAD, 3 runs (20 atoms): 99 to 127 s each on 16 vCPUs (AMD EPYC).", "PBEsol relaxation in VASP, 7 runs (20 atoms): 133 to 2,521 s each on 16 vCPUs (AMD EPYC, Intel Xeon).", "PBEsol forces on displaced atoms in VASP, 9 runs (20 atoms): 690 to 1,348 s each on 16 vCPUs (AMD EPYC, Intel Xeon).", "r²SCAN+rVV10 relaxation in VASP, 6 runs (20 atoms): 583 to 6,905 s each on 16 vCPUs (AMD EPYC, Intel Xeon).", "PBEsol permittivity and Born charges by perturbation theory in VASP, 3 runs (20 atoms): 527 to 730 s each on 16 vCPUs (AMD EPYC, Intel Xeon).", "r²SCAN+rVV10 forces on displaced atoms in VASP, 11 runs (20 atoms): 504 to 953 s each on 16 vCPUs (AMD EPYC, Intel Xeon).", "r²SCAN+rVV10 relaxation under constant forces in VASP, 2 runs (20 atoms): 599 to 642 s each on 16 vCPUs (Intel Xeon).", "r²SCAN+rVV10 levels on a fine mesh in VASP (20 atoms): 233 s on 16 vCPUs (Intel Xeon).", "PBEsol relaxation under constant forces in VASP, 2 runs (20 atoms): 229 to 254 s each on 16 vCPUs (AMD EPYC).", "PBEsol levels on a fine mesh in VASP, 3 runs (20 atoms): 172 to 244 s each on 16 vCPUs (AMD EPYC, Intel Xeon).", "LDA relaxation in VASP, 3 runs (20 atoms): 567 to 3,350 s each on 16 vCPUs (AMD EPYC).", "LDA forces on displaced atoms in VASP, 6 runs (20 atoms): 181 to 872 s each on 16 vCPUs (AMD EPYC).", "LDA permittivity and Born charges by perturbation theory in VASP (20 atoms): 497 s on 16 vCPUs (Intel Xeon).", "LDA relaxation under constant forces in VASP, 2 runs (20 atoms): 278 to 294 s each on 16 vCPUs (AMD EPYC).", "LDA levels on a fine mesh in VASP (20 atoms): 207 s on 16 vCPUs (AMD EPYC).", "HSE06 single point in VASP, 2 runs (20 atoms): 494 to 569 s each on 32 vCPUs (AMD EPYC).", "dielectric-dependent hybrid single point in VASP (20 atoms): 456 s on 32 vCPUs (AMD EPYC)."]}